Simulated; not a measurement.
{"formula": "RbLiNpBr6", "space_group": "P-31c", "property": "relaxed structure and formation energy", "method": {"name": "r²SCAN+rVV10", "program": "dft", "known_error": "On compounds of Pa to Cm in our tests, with or without rVV10, it missed over 50 measured formation enthalpies by 0.07 to 0.08 eV per atom and 147 volumes by 2.2% on average."}, "notes": ["A learned potential took the relaxation's first steps, and DFT finished it. No distortion of lower symmetry was looked for, except any that an order of spins or orbitals brings, so the crystal may be unstable against one.", "The values with spin–orbit coupling rest on a further run, with no atom moved and the spins started along c. All the others leave it out. With Pa to Cm we haven't tested the coupling's effect on the formation energy against measurement, and it can differ much between functionals and between programs.", "The hull is built from a list of measured and predicted phases of these elements, in the same method. Most of those were relaxed by a learned potential and then loosely by DFT, which in a few left the potential's cell as it was.", "In our tests the cohesive energies of Th to Cm missed by up to 1 eV per atom.", "The formation energy is relative to bcc Rb, bcc Li, α-Np and solid Br₂.", "Our list of phases has no other structure of this formula, so none was compared.", "A partly filled 5f shell has several states in r²SCAN, and a calculation can end in one that is up to 0.1 eV per atom above the lowest, with another gap and another ranking of the magnetic orders.", "The moments on neptunium are the spins alone, without the orbital moment, which opposes the spin and is usually as large or larger. The real moments on neptunium, and their order, may be quite different, or they may vanish.", "Neptunium has no stable isotope, so this crystal is radioactive.", "Its gap is called direct or indirect in the zone of the magnetic cell, which is twice as large as the crystal's primitive cell and folds its bands. r²SCAN puts the filled 5f levels of neptunium too high and the empty ones too low, so the real gap may be much wider than r²SCAN's, as it was by 1.5 to 2 eV in our tests of three dioxides.", "With spin–orbit coupling a gap in r²SCAN+rVV10 is usually too narrow, so it needn't be nearer the real one than the gap without.", "r²SCAN+rVV10 can choose the wrong magnetic order, or give one to a crystal that really has none."], "caution": "Some of these results are doubtful; see the notes after them.", "values": {"formation_energy_eV_per_atom": -1.751, "energy_above_hull_meV_per_atom": 34, "cohesive_energy_eV_per_atom": 3.56, "band_gap_eV": 1.75, "gap_is_direct": false, "least_direct_gap_eV": 1.78, "density_g_per_cm3": 4.16, "volume_Å3_per_atom": 35.87, "magnetic_order": "antiferromagnetic", "kind_of_order_is_decided_in_this_method": false, "net_moment_μB_per_formula_unit": 0.0, "formation_energy_with_spin_orbit_eV_per_atom": -1.746, "band_gap_with_spin_orbit_eV": 1.56, "dimensions_of_bonding": 3, "is_polar": false, "nearest_neighbours_Å": {"Li–Br": 2.74, "Np–Br": 2.77, "Rb–Br": 3.36}, "neighbours": {"Rb": "6 Br at 3.36 Å [RbBr₆ octahedron, angles 84 to 96°]", "Li": "6 Br at 2.74 Å [LiBr₆ octahedron, angles 85 to 96°]", "Np": "6 Br at 2.77 Å [NpBr₆ octahedron, angles 84 to 96°]", "Br": "1 Li at 2.74 Å, 1 Np at 2.77 Å and 1 Rb at 3.36 Å"}, "lowest_mixture_of_other_formulas": [{"formula": "Li2NpBr6", "space_group": "P-31c", "share_of_atoms": 0.5, "formation_energy_eV_per_atom": -1.696, "structure_is_by_analogy": true}, {"formula": "Rb2NpBr6", "space_group": "P4/mnc", "share_of_atoms": 0.5, "formation_energy_eV_per_atom": -1.873, "structure_is_by_analogy": true}], "energy_above_that_mixture_meV_per_atom": 34}, "structure": {"cell": {"a": 7.074, "c": 14.901}, "sites": [["Rb", "2b", 0, 0, 0], ["Li", "2c", "1/3", "2/3", 0.25], ["Np", "2d", "2/3", "1/3", 0.25], ["Br", "12i", -0.003, 0.3656, 0.6434]], "relaxed_in": "r²SCAN+rVV10", "before_relaxation": {"source": "a calculated one from the Alexandria database", "space_group": "P-31c", "cell": {"a": 7.212, "c": 15.471}, "sites": [["Rb", "2b", 0, 0, 0], ["Li", "2c", "1/3", "2/3", 0.25], ["Np", "2d", "2/3", "1/3", 0.25], ["Br", "12i", 0.0011, 0.3698, 0.6469]]}}, "notes_on_the_results": {"notes": ["Through its 6 Br, Li shares edges with 3 Np. Through its 6 Br, Np shares edges with 3 Li. That count leaves out Rb.", "The magnetic order is undecided, since the states that were compared may fill their orbitals differently.", "Its band edges weren't searched for again with spin–orbit coupling, so its gap with that may be too wide."]}, "run_times": {"relaxation_and_ground_state": ["The learned potential PET-OMat, first guess at the structure, which DFT may not use (18 atoms): 8 s on 4 vCPUs (Intel Xeon).", "r²SCAN+rVV10 single point, 13 runs (spin-polarised): from 20 s (18 atoms, 96 k-points, light settings) to 3.6 min (36 atoms, 48 k-points, light settings) on 16 vCPUs (Intel Xeon), summing to 13 min.", "r²SCAN+rVV10 relaxation, 4 runs (spin-polarised): from 3.2 min (18 atoms, 196 k-points, 4 steps) to 11 min (36 atoms, 12 k-points, 6 steps) on 16 vCPUs (Intel Xeon), summing to 30 min.", "r²SCAN+rVV10 single point with band energies, 3 runs (36 atoms, spin-polarised): from 5.6 min (9 k-points, bands at 8 k-points) to 13 min (32 k-points, bands at 36 k-points) on 16 vCPUs (Intel Xeon), summing to 30 min.", "r²SCAN+rVV10+SOC single point with band energies (36 atoms, 9 k-points, bands at 8 k-points): 25 min on 16 vCPUs (Intel Xeon).", "Together these used 26 vCPU-hours."]}}